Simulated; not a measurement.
{"formula": "Zr6ON", "space_group": "R32", "property": "Bader charges", "method": {"name": "r²SCAN, with Bader's analysis of the density", "program": "our DFT code", "known_error": "In our tests on over 100 crystals, our DFT code's and VASP's mean charges of an element differed by 0.01 e in the median, and by about 0.3 e at most, in perchlorates, where our DFT code's match a calculation with all the electrons."}, "notes": ["Sites are numbered by element in the order of the structure's list, and are given only where an element's atoms differ by 0.05 e or more.", "A Bader charge is not an oxidation state: in a salt it's usually smaller, and in an alloy it also counts how the atoms share the space.", "Our own script averages the atoms' charges, and gives any maximum of the density on a bond between two like atoms of a non-metal or metalloid to those atoms.", "Electrons between the atoms, as in an electride, count as an atom's unless the density has a maximum there."], "structure": {"cell": {"a": 5.656, "c": 31.4}, "sites": [["Zr", "9d", 0.3411, 0, 0], ["Zr", "9e", 0.3487, 0, 0.5], ["Zr", "18f", 0.0031, 0.6561, 0.9164], ["O", "6c", 0, 0, 0.3746], ["N", "6c", 0, 0, 0.2087]], "relaxed_in": "r²SCAN", "starting_structure": "a calculated one, made by putting other elements into a structure from the Materials Project or the Crystallography Open Database and relaxing it with the learned potential PET-OMat"}, "values": {"mean_charges_e": {"Zr": 0.58, "O": -1.5, "N": -1.98}, "charges_of_unlike_sites_e": {"Zr1": 0.44, "Zr2": 0.71, "Zr3": 0.59}, "mean_basin_volumes_Å3": {"Zr": 20.4, "O": 10.4, "N": 12.0}}, "ground_state": {"method": "r²SCAN", "program": "our DFT code", "energy_above_hull_meV_per_atom": 6, "magnetic_order": "none"}, "notes_on_the_results": {"notes": ["The remaining notes are on the crystal's structure and ground state.", "The crystal lies 6 meV per atom above another structure of this formula, one from Alexandria in space group P-31c."]}, "run_times": {"this_property": ["Our DFT code, r²SCAN single point with Bader charges (16 atoms, 392 k-points): 24 s on 16 vCPUs (AMD EPYC)."]}}